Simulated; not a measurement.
{"formula": "ErCu4Al8", "space_group": "I4/mmm", "property": "surface energy and work function", "of": {"face": "(1 0 1)", "terminations": ["Al, with Cu2Al2 at 0.67 Å beneath it as cut", "Al, with ErCu2Al2 at 1.24 Å beneath it as cut"]}, "method": {"name": "r²SCAN on a slab", "program": "our DFT code", "known_error": "In our r²SCAN tests, work functions were 0.2 eV too low on average and up to 0.7 (37 faces of 16 crystals), and five elements' mean surface energies within 21% of measurement; compounds' are untested."}, "notes": ["The surface stress is rough: in our test on one face of a metal, it went from 0.8 to 1.9 N/m with the mesh and the thickness.", "The cut breaks 22.7 Al–Al (2.70 to 3.16 Å), 18.2 Cu–Al (2.54 to 2.66 Å), 11.4 Er–Al (3.04 to 3.18 Å), 4.5 Cu–Cu (2.54 Å) and 4.5 Er–Cu (3.34 Å) bonds per nm², for the two new faces together.", "The slab's two sides differ, so its energy and stress are their means, and any pair of numbers is in the order of the terminations.", "The slab is bare and stoichiometric. A learned potential (PET-OMat) chose its cut and starting positions, from which r²SCAN relaxed it, with its middle held. A reconstruction may have been missed, and no other thickness was tried.", "The remaining notes are on the crystal's structure and ground state.", "Er is calculated as trivalent, with its 4f electrons held in the core, so their moment and levels are left out. Its PAW file is pslibrary's, regenerated with an added f projector that was set by agreement with VASP."], "structure": {"cell": {"a": 8.725, "c": 5.078}, "sites": [["Er", "2a", 0, 0, 0], ["Cu", "8f", 0.25, 0.25, 0.25], ["Al", "8i", 0.348, 0, 0], ["Al", "8j", 0.2815, 0.5, 0]], "relaxed_in": "r²SCAN", "starting_structure": "a calculated one from the Materials Project", "slab": {"atoms": 39, "thickness_A": 13.2, "surface_cell": {"a": 6.67, "b": 6.67, "gamma": 81.7}}}, "values": {"mean_surface_energy_J_per_m2": 1.26, "work_function_eV": [4.32, 4.12], "mean_tensile_surface_stress_averaged_over_directions_N_per_m": 1.9, "outer_atoms_move_out_from_slab_middle_A": [{"Al": -0.23}, {"Al": -0.08}]}, "ground_state": {"method": "r²SCAN", "program": "our DFT code", "energy_above_hull_meV_per_atom": 0, "magnetic_order_without_4f_moments": "none"}, "notes_on_the_results": {"notes": ["Another cut of this face gives 1.29 J/m², as the mean of its two sides."]}, "run_times": {"this_property": ["The learned potential PET-OMat, first guess at the structure, which DFT may not use (13 atoms): 12 s on 4 vCPUs (AMD EPYC).", "The learned potential PET-OMat, screening and relaxations of candidate slabs, 3 runs (at most 112 atoms): from 38 s (1 face) to 2.7 min (12 faces) on 16 vCPUs, summing to 4.6 min.", "Our DFT code, r²SCAN relaxation in a fixed cell, 7 runs (cell with vacuum): from 36 s (26 atoms, 64 k-points, 4 steps) to 3.0 min (78 atoms, 18 k-points, 5 steps) on 16 vCPUs (AMD EPYC), summing to 11 min.", "Our DFT code, r²SCAN single point, 14 runs: from 11 s (13 atoms, 11×11×11 k-mesh) to 5.6 min (78 atoms, 45 k-points, cell with vacuum) on 16 vCPUs (AMD EPYC), summing to 20 min.", "Together these used 9.5 vCPU-hours.", "These runs were for 7 cuts of its faces together."]}}